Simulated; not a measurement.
{"formula": "K2BaInAs2", "space_group": "Pmc2_1", "property": "plasma frequency and Fermi velocity", "method": {"name": "r²SCAN+rVV10", "program": "The DFT code and BoltzTraP2 26.3.1", "known_error": "In our tests on 28 metals, its plasma frequencies missed the measured ones by 13% in the median and were mostly too high, most of all in the magnets Fe and FeSn, at 1.7 and 2.6 times the measured."}, "notes": ["BoltzTraP2 interpolated the bands from 646 irreducible k-points. The sums over the Fermi surface are at 300 K, without spin–orbit coupling. The plasma frequency is Drude's, unscreened. All electrons are taken to have one mean free path λ, which isn't calculated. Correlations that make electrons heavier are left out."], "structure": {"cell": {"a": 4.604, "b": 9.204, "c": 9.073}, "sites": [["K", "2a", 0, 0.1804, 0], ["K", "2b", 0.5, 0.0814, 0.3245], ["Ba", "2a", 0, 0.4507, 0.3959], ["In", "2b", 0.5, 0.3081, 0.7066], ["As", "2a", 0, 0.1609, 0.6177], ["As", "2b", 0.5, 0.4111, 0.124]], "relaxed_in": "r²SCAN+rVV10", "starting_structure": "a calculated one from the Alexandria database"}, "values": {"plasma_frequency_eV": 1.8, "rms_fermi_velocity_1e5_m_per_s": 4.24, "resistivity_times_mean_free_path_1e-16_ohm_m2": 67.2, "lowest_plasma_frequency_eV": 0.45, "highest_plasma_frequency_eV": 2.63, "resistivity_times_mean_free_path_along_best_axis_1e-16_ohm_m2": 32.6, "resistivity_times_mean_free_path_along_worst_axis_1e-16_ohm_m2": 869}, "ground_state": {"method": "r²SCAN+rVV10", "program": "dft", "energy_above_hull_meV_per_atom": 37, "magnetic_order": "none"}, "notes_on_the_results": {"notes": ["The plasma frequency is 2.63 eV along c, 1.61 along a and 0.45 along b, with a root mean square of 1.80. On their own k-mesh, these sums have 0.22 states per eV and atom at the Fermi level.", "The resistivity times λ is 32.6 × 10⁻¹⁶ Ω m² along c, 78.2 along a and 869 along b, with a harmonic mean of 67.2."]}, "run_times": {"this_property": ["r²SCAN+rVV10 single point with band energies, 7 runs (12 atoms, 108 k-points): from 21 s (bands at 46 k-points) to 1.9 min (bands at 320 k-points) on 16 vCPUs, summing to 6.9 min.", "BoltzTraP2, band interpolation and Boltzmann transport, 4 runs (12 atoms, 2 bands): from 2 s (46 irreducible k-points) to 4 s (646 irreducible k-points) on 4 vCPUs (Intel Xeon), summing to 11 s.", "Together these used 1.9 vCPU-hours."]}}